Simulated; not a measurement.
{"formula": "Ti3NbN", "space_group": "C2/m", "property": "plasma frequency and Fermi velocity", "method": {"name": "r²SCAN", "program": "The DFT code and BoltzTraP2 26.3.1", "known_error": "In our tests on 28 metals, its plasma frequencies missed the measured ones by 13% in the median and were mostly too high, most of all in the magnets Fe and FeSn, at 1.7 and 2.6 times the measured."}, "notes": ["BoltzTraP2 interpolated the bands from 2921 irreducible k-points. The sums over the Fermi surface are at 300 K, without spin–orbit coupling. The plasma frequency is Drude's, unscreened. All electrons are taken to have one mean free path λ, which isn't calculated. Correlations that make electrons heavier are left out."], "values": {"plasma_frequency_eV": 2.65, "rms_fermi_velocity_1e5_m_per_s": 1.97, "resistivity_times_mean_free_path_1e-16_ohm_m2": 15.3, "lowest_plasma_frequency_eV": 2.39, "highest_plasma_frequency_eV": 3.03, "resistivity_times_mean_free_path_along_best_axis_1e-16_ohm_m2": 12.1, "resistivity_times_mean_free_path_along_worst_axis_1e-16_ohm_m2": 18.4}, "structure": {"cell": {"a": 9.836, "b": 4.307, "c": 7.313, "beta": 111.03}, "sites": [["Ti", "4i", 0.0963, 0, 0.1975], ["Ti", "4i", 0.1409, 0, 0.6605], ["Ti", "4i", 0.3544, 0, 0.0629], ["Nb", "4i", 0.3831, 0, 0.553], ["N", "4i", 0.1292, 0, 0.9374]], "relaxed_in": "r²SCAN", "starting_structure": "a calculated one from the Alexandria database"}, "ground_state": {"method": "r²SCAN", "program": "dft", "energy_above_hull_meV_per_atom": 73, "magnetic_order": "none"}, "notes_on_the_results": {"notes": ["The plasma frequency is 3.03 eV along b, 2.48 at 18° from [101] and 2.39 along [10−1], with a root mean square of 2.65. On their own k-mesh, these sums have 1.00 states per eV and atom at the Fermi level.", "The resistivity times λ is 12.1 × 10⁻¹⁶ Ω m² along b, 16.9 at 3° from the normal to the ab plane and 18.4 at 3° from a, with a harmonic mean of 15.3."]}, "run_times": {"this_property": ["r²SCAN single point with band energies, 11 runs (10 atoms, 324 k-points): from 7 s (bands at 418 k-points) to 29 s (bands at 730 k-points) on 16 vCPUs, summing to 3.2 min.", "BoltzTraP2, band interpolation and Boltzmann transport, 4 runs (10 atoms, 7 bands): from 3 s (164 irreducible k-points) to 43 s (2,921 irreducible k-points) on 4 vCPUs (AMD EPYC), summing to 57 s.", "Together these used 56 vCPU-minutes."]}}